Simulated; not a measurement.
{"formula": "SrScIn", "space_group": "P4/nmm", "property": "plasma frequency and Fermi velocity", "method": {"name": "r²SCAN", "program": "The DFT code and BoltzTraP2 26.3.1", "known_error": "In our tests on 28 metals, its plasma frequencies missed the measured ones by 13% in the median and were mostly too high, most of all in the magnets Fe and FeSn, at 1.7 and 2.6 times the measured."}, "notes": ["BoltzTraP2 interpolated the bands from 1710 irreducible k-points. The sums over the Fermi surface are at 300 K, without spin–orbit coupling. The plasma frequency is Drude's, unscreened. All electrons are taken to have one mean free path λ, which isn't calculated. Correlations that make electrons heavier are left out."], "caution": "Some of these results are doubtful; see the notes after them.", "values": {"plasma_frequency_eV": 0.46, "rms_fermi_velocity_1e5_m_per_s": 1.71, "resistivity_times_mean_free_path_1e-16_ohm_m2": 487, "lowest_plasma_frequency_eV": 0.45, "highest_plasma_frequency_eV": 0.47, "resistivity_times_mean_free_path_along_best_axis_1e-16_ohm_m2": 472, "resistivity_times_mean_free_path_along_worst_axis_1e-16_ohm_m2": 522}, "structure": {"origin_choice": 2, "cell": {"a": 5.038, "c": 7.657}, "sites": [["Sr", "2c", 0.25, 0.25, 0.3495], ["Sc", "2a", 0.75, 0.25, 0], ["In", "2c", 0.25, 0.25, 0.7951]], "relaxed_in": "r²SCAN", "starting_structure": "a calculated one from the Alexandria database"}, "ground_state": {"method": "r²SCAN", "program": "dft", "energy_above_hull_meV_per_atom": 21, "magnetic_order": "none"}, "notes_on_the_results": {"notes": ["The plasma frequency is 0.47 eV in the ab plane and 0.45 along c, with a root mean square of 0.46. On their own k-mesh, these sums have 0.090 states per eV and atom at the Fermi level.", "The resistivity times λ is 472 × 10⁻¹⁶ Ω m² in the ab plane and 522 along c, with a harmonic mean of 487.", "In this method it has few carriers, whose number rests on a slight overlap of the bands, so these figures are only rough.", "The remaining notes are on the crystal's structure and ground state.", "The ground state's bands, in r²SCAN, touch or overlap only slightly, and that functional can close a real gap."]}, "run_times": {"this_property": ["r²SCAN single point with band energies, 2 runs (6 atoms, 256 k-points): 12 s (bands at 50 k-points) and 12 s (bands at 105 k-points) on 4 vCPUs (AMD EPYC).", "r²SCAN single point with band energies, 7 runs (6 atoms, 256 k-points): from 8 s (bands at 320 k-points) to 25 s (bands at 1,710 k-points) on 16 vCPUs, summing to 79 s.", "BoltzTraP2, band interpolation and Boltzmann transport, 5 runs (6 atoms, 6 bands): from 3 s (50 irreducible k-points) to 27 s (1,710 irreducible k-points) on 4 vCPUs (AMD EPYC), summing to 45 s.", "Together these used 26 vCPU-minutes."]}}